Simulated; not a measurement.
{"formula": "SrIn2S4", "space_group": "Fddd", "property": "point defect", "of": {"defect": "Li on Sr's site", "site": ["Sr", "8b", 0.125, 0.125, 0.625]}, "method": {"name": "HSE06 supercell at one k-point, with the atoms held where r²SCAN+rVV10 left them after a search in PBEsol, and corrected for its size", "program": "VASP 6.6.1, with our DFT code for the band gap and the permittivities, and pydefect 0.10.1 for the correction", "known_error": "Only two deep acceptors' levels were checked, which were 0.06 and 0.13 eV deeper than measured; it binds localised holes less deeply than our study in r²SCAN, by up to 2 eV in the widest gaps."}, "notes": ["Only the nearest neighbours are listed, so longer bonds may be left out.", "The remaining notes are on the crystal's structure and ground state.", "The gap in r²SCAN+rVV10 is typically 20 to 30% too narrow, by our tests."], "caution": "Some of these results are doubtful; see the notes after them.", "values": {"host_band_gap_eV": 3.22, "stable_charges": [0, -1], "further_charges_may_be_stable": true, "transition_levels": [{"charges": "0/-1", "above_valence_band_eV": null, "below_conduction_band_eV": null}]}, "structure": {"origin_choice": 2, "cell": {"a": 13.066, "b": 20.901, "c": 21.098}, "sites": [["Sr", "8a", 0.125, 0.125, 0.125], ["Sr", "8b", 0.125, 0.125, 0.625], ["Sr", "16f", 0.125, 0.3717, 0.125], ["In", "32h", 0.0911, 0, 0.9464], ["In", "32h", 0.1242, 0.2507, 0.488], ["S", "32h", -0.0011, 0.0895, 0.9997], ["S", "32h", 0.006, 0.0016, 0.1565], ["S", "32h", 0.0014, 0.0888, 0.5], ["S", "32h", 0.0182, -0.0014, 0.6628]], "relaxed_in": "r²SCAN+rVV10", "starting_structure": "a measured one from the Crystallography Open Database"}, "ground_state": {"method": "r²SCAN+rVV10", "program": "our DFT code", "energy_above_hull_meV_per_atom": 0, "magnetic_order": "none"}, "notes_on_the_results": {"notes": ["Charges from +1 to −1 were calculated, in a supercell of 56 atoms whose images lie 12.3 Å apart. There, at one mean-value k-point, away from Γ, VASP relaxed twelve defect structures with PBEsol, and then, with r²SCAN+rVV10, the best at each charge that the defect held. A relaxation stops, often at its first step in the second functional, once it is predicted to gain under 4 meV more in the first or 8 meV in the second, and that gain is counted. One that runs out of steps may have up to 50 meV left. The size correction (after Kumagai and Oba) uses a static permittivity of 8.1 to 10.9 by axis. Of three sites it is on the one that is lowest at a charge of −1, by 0.02 and 0.06 eV in PBEsol. Its other charges were started only there, and on another site its levels may differ.", "VASP then ran HSE06 on two of the defect's structures and on the perfect cell, with the atoms held. Those are the states that were stable in r²SCAN or might become so, and the hybrid hasn't tested any other charge. The valence-band top is the perfect cell's highest level, moved by r²SCAN's step from its k-point to the true top, and the gap of 3.2 eV is HSE06's by our DFT code.", "As the Fermi level rises through the gap, the defect's charge goes from 0 to −1. (0/−1) isn't settled: at a charge of 0, the study in r²SCAN, with self-interaction taken out, traps its hole, and the hybrid binds it less than that study does, and by under 0.6 eV if at all, on a structure from that study. It isn't known whether the defect can turn positive.", "Counting from the valence-band top, the study from r²SCAN+rVV10's energies, in the same gap, has (0/−1) at 0.69 eV. That study's energy at a charge of 0 isn't plain r²SCAN's, whose self-interaction tends to spread a carrier. The trapped hole's energy is taken from its orbital, as calculated in the same structure without that carrier.", "At a charge of −1, it has 4 S at 2.65 to 2.80 Å, where Sr had 8 S at 3.09 to 3.18 Å (of which 4 S are now 3.67 to 3.97 Å away), and lies 1.0 Å off the site.", "With self-interaction taken out, the study in r²SCAN traps a hole 0.69 eV from the valence-band top, at a charge of 0. Methods can differ by half an eV or more on such a carrier, even on one structure.", "These further numbers aren't settled. A state at a charge of 0 isn't counted, since a carrier is bound less than in r²SCAN with its self-interaction taken out. If it is counted, then by HSE06's own states, at 0 and −1, (0/−1) lies 0.36 eV above the valence-band top.", "No starting structure put a second hole into the first one's distortion, so a state with two may lie lower than any here, which would deepen its level or add one.", "HSE06 often makes so wide a gap too narrow, by a few tenths of an eV or, in the widest, by over 2 eV, so levels may lie further from one edge or both than is given, and one just inside the true gap may be missed."]}, "run_times": {"this_property": ["Our DFT code, r²SCAN single point, 2 runs (56 atoms): 15 s (2×2×2 k-mesh) and 24 s (3×3×3 k-mesh) on 16 vCPUs (AMD EPYC).", "Our DFT code, r²SCAN single point with band energies, 2 runs (56 atoms, 2×2×2 k-mesh): 33 s (bands at 11 k-points) and 68 s (bands at 36 k-points) on 16 vCPUs (AMD EPYC).", "Our DFT code, HSE06 single point with band energies (56 atoms, 4 k-points, bands at 2 k-points): 4.2 min on 32 vCPUs (AMD EPYC).", "Our DFT code, r²SCAN single point with band energies (56 atoms, 3×3×3 k-mesh, bands at 4 k-points): 26 s on 16 vCPUs (AMD EPYC).", "Our DFT code, r²SCAN DFPT Γ-point phonons, permittivity and Born charges with their ground state (56 atoms, 16 k-points, further k-points of its own for the field's response): 10 min on 16 vCPUs (AMD EPYC).", "pydefect, finite-size charge corrections, 24 runs: 2 to 4 s each on 4 vCPUs, summing to 59 s.", "Its runs, timed or not, include those on the perfect crystal, and the semilocal search for the defect's structures."]}}